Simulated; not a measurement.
{"formula": "MgMn5Se6", "space_group": "C2/m", "property": "magnetic ordering temperature, exchange couplings and magnons", "method": {"name": "r²SCAN linear response, with a classical Monte Carlo", "program": "The DFT code and UppASD 6.0.2"}, "notes": ["The spins are turned slightly, with all the electrons free to relax, and the energy is mapped on E = −Σ J e·e over pairs of unit vectors, so a positive J favours parallel spins.", "The Curie–Weiss temperature is much rougher than an ordering temperature, and can have the wrong sign where couplings compete.", "A coupling's neighbours are the number of such pairs that an atom of its first site has, on average.", "With the same couplings, quantum spins S would have mean-field and Curie–Weiss temperatures (S + 1)/S times as large as these classical ones.", "An element's sites are numbered as they come in the structure.", "The remaining notes are on the crystal's structure and ground state.", "r²SCAN can choose the wrong magnetic order, or give one to a crystal that really has none."], "caution": "Some of these results are doubtful; see the notes after them.", "structure": {"cell": {"a": 6.657, "b": 11.522, "c": 6.656, "beta": 109.42}, "sites": [["Mg", "2a", 0, 0, 0], ["Mn", "2d", 0, 0.5, 0.5], ["Mn", "4g", 0, 0.3337, 0], ["Mn", "4h", 0, 0.1671, 0.5], ["Se", "4i", 0.2509, 0, 0.7484], ["Se", "8j", 0.2496, 0.3327, 0.7501]], "relaxed_in": "r²SCAN", "starting_structure": "a calculated one from the Alexandria database"}, "values": {"neel_temperature_K": null, "mean_field_temperature_K": null, "curie_weiss_temperature_K": -302, "model_keeps_the_order": null, "magnon_bandwidth_meV": null, "mean_spins_with_what_they_induce_μB": {"Mn1": 4.86, "Mn2": 4.82, "Mn3": 4.86}, "chief_couplings": [{"pair": "Mn1–Mn2", "distance_Å": 3.84, "neighbours": 2, "spins": "parallel", "J_meV": -0.8}, {"pair": "Mn1–Mn2", "distance_Å": 3.84, "neighbours": 2, "spins": "opposed", "J_meV": -0.3}, {"pair": "Mn1–Mn2", "distance_Å": 5.44, "neighbours": 4, "spins": "opposed", "J_meV": -10.4}, {"pair": "Mn1–Mn3", "distance_Å": 3.84, "neighbours": 4, "spins": "half opposed", "J_meV": -0.8}, {"pair": "Mn1–Mn3", "distance_Å": 3.84, "neighbours": 2, "spins": "opposed", "J_meV": -0.3}, {"pair": "Mn1–Mn3", "distance_Å": 7.68, "neighbours": 8, "spins": "parallel", "J_meV": -1.1}, {"pair": "Mn1–Mn3", "distance_Å": 7.68, "neighbours": 2, "spins": "parallel", "J_meV": -0.7}, {"pair": "Mn2–Mn2", "distance_Å": 3.84, "neighbours": 3, "spins": "67% opposed", "J_meV": -0.4}, {"pair": "Mn3–Mn3", "distance_Å": 3.84, "neighbours": 1, "spins": "opposed", "J_meV": -1.2}, {"pair": "Mn3–Mn3", "distance_Å": 3.84, "neighbours": 1, "spins": "parallel", "J_meV": -0.8}, {"pair": "Mn3–Mn3", "distance_Å": 3.84, "neighbours": 1, "spins": "opposed", "J_meV": 0.0}, {"pair": "Mn3–Mn3", "distance_Å": 7.67, "neighbours": 1, "spins": "parallel", "J_meV": -1.4}, {"pair": "Mn2–Mn3", "distance_Å": 3.84, "neighbours": 4, "spins": "25% opposed", "J_meV": {"from": -1.0, "to": -0.5}}, {"pair": "Mn2–Mn3", "distance_Å": 5.43, "neighbours": 4, "spins": "opposed", "J_meV": -10.2}]}, "ground_state": {"method": "r²SCAN", "program": "dft", "energy_above_hull_meV_per_atom": 39, "magnetic_order": "antiferromagnetic"}, "notes_on_the_results": {"notes": ["In this calculation it is an insulator.", "All of one atom's couplings add up to: Mn1 +31.7, Mn2 +56.4, Mn3 +31.3 meV. In such a sum each counts as positive where it favours this order. The model fades them out between 7 and 14 Å, and each sum is of the faded ones, though the chief couplings are given whole. Pairs that the crystal's symmetry relates have different couplings in this order, which no Heisenberg model on a rigid lattice would give. One cause may be that the order strains the cell, so that the pairs' lengths differ from those listed by up to 0.02 Å. The couplings are therefore averaged, and then add up to: Mn1 +32.9, Mn2 +56.0, Mn3 +31.0 meV. In the model, parallel spins lie 60 meV per spin above this order, with the structure held.", "Cooled in UppASD, the model ends in a collinear state that may be only another domain of the calculated order, 0.15 meV per spin below this order. That gain is 0.7% of the cooled state's energy. In that state the Mn2–Mn3 pairs at 3.84 Å that are parallel in this order have a mean cosine of −0.33, and the Mn2–Mn3 pairs at 6.65 Å that are opposed in this order have a mean cosine of +1.00. That is for the averaged couplings. With those that were calculated, a small turn lowers this order's energy.", "In a classical Monte Carlo (UppASD) the cooled state orders at 97 K, against 167 K in mean field. Since that state may not be the calculated order, neither of its temperatures is given as a value.", "The response is on a k-mesh of 60 points, with a smearing of 0.05 eV.", "For Cr, Mn, Fe and Ni, r²SCAN's couplings are usually too strong (judging by Alaei et al., arXiv:2504.15764). Classical spins order too low, which partly hides that in the temperature.", "The remaining notes are on the crystal's structure and ground state.", "In its magnetic order, a distortion shifts atoms by up to 0.02 Å, which is averaged out in the structure that is given.", "Without a U, the gap in r²SCAN of a compound with moments on an open d shell can be several times too narrow."]}, "run_times": {"this_property": ["r²SCAN single point (24 atoms, 32 k-points, spin-polarised, light settings): 15 s on 16 vCPUs (AMD EPYC).", "r²SCAN single point with exchange couplings (24 atoms, 60 k-points, spin-polarised): 10 min on 16 vCPUs (Intel Xeon).", "UppASD, classical Heisenberg Monte Carlo temperature scan with the model's ground state (10 spins and 1,334 couplings per cell, supercells of some thousands of spins): 2.1 min on 2 vCPUs (AMD EPYC).", "Together these used 2.9 vCPU-hours."]}}